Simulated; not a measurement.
{"formula": "CaFeB4", "space_group": "Cmmm", "property": "orbital make-up of the electronic states", "method": {"name": "r²SCAN, with Löwdin's projections of the states", "program": "our DFT code", "known_error": "In our tests on 61 crystals, our DFT code and VASP agreed within 0.05 eV on a centre and 1 point on a share nine times in ten, but another choice of orbitals often changes a share by 10 to 60% of itself, and typically moves a centre by 0.1 eV, or by 0.3 for an early metal's d and 0.7 for a metal's p."}, "notes": ["Our DFT code projects the states on free atoms' orbitals, made orthogonal by Löwdin's method, and our own script averages over energy, so counts and shares are approximate.", "A shell's centre is the mean energy of the middle 80% of its filled states, over all its element's atoms, and its marks are the means around their 10% and 90% points. Its count includes its share of the bonds, so a formally empty shell has one too.", "Energies are from the Fermi level, and states are counted down to −12 eV, or −17 for B 2p. A shell may have gaps between its marks, so its centre is a mean and needn't be a level. Weight in a distant band can pull a mark far out, and the centre too.", "Densities of states are of both spins, and are converged to about 5%, except beside narrow peaks and in dips. Those at the Fermi level are averaged over about 0.1 eV, so beside a steep edge they take in its tail.", "The rest of the states lies in shells that aren't named, such as most elements' outer s, or in no orbital, as between the atoms. Most metals' empty p shells aren't projected on, so their neighbours' counts and shares take in part of that weight.", "The empty d shell of Ca is projected on for the shares, and not for the counts.", "The d shell of Ca is wide enough to take in part of the neighbours' states, so its weight at the Fermi level can be too high.", "The remaining notes are on the crystal's structure and ground state.", "r²SCAN puts the magnetic metals Cr, Fe and Co too low in energy beside many of their compounds, so one that has been made can seem unstable, most of all where that element is among its competing phases.", "r²SCAN can give a metal moments that are too large, or that the real one lacks, and can choose the wrong order."], "values": {"filled_shells": {"Fe 3d": {"electrons_per_atom": 6.7, "centre_eV": -2.32, "lower_mark_eV": -5.0, "upper_mark_eV": -0.6}, "B 2p": {"electrons_per_atom": 2.7, "centre_eV": -3.95, "lower_mark_eV": -8.9, "upper_mark_eV": -1.3}}, "states_at_the_fermi_level_per_eV_per_atom": 0.04, "mean_states_per_eV_per_atom_in_ranges_from_the_fermi_level": {"−1.5 to 0 eV": 0.37, "−0.3 to 0 eV": 0.22, "0 to 0.3 eV": 0.048, "0 to 1.5 eV": 0.28}, "shares_at_the_fermi_level_percent": {"Fe 3d": 54, "B 2p": 37, "Ca 3d": 6, "the rest": 3}, "states_at_the_fermi_level_per_eV_per_atom_of_its_element": {"Ca 3d": 0.014, "Fe 3d": 0.13, "B 2p": 0.022}}, "structure": {"cell": {"a": 7.267, "b": 9.352, "c": 3.326}, "sites": [["Ca", "4i", 0, 0.1982, 0], ["Fe", "4g", 0.3349, 0, 0], ["B", "4h", 0.1346, 0, 0.5], ["B", "4j", 0, 0.4094, 0.5], ["B", "8q", 0.2213, 0.3449, 0.5]], "relaxed_in": "r²SCAN", "starting_structure": "a calculated one, made by putting other elements into a structure from the Materials Project or the Crystallography Open Database and relaxing it with the learned potential PET-OMat"}, "ground_state": {"method": "r²SCAN", "program": "our DFT code", "energy_above_hull_meV_per_atom": 51, "magnetic_order": "antiferromagnetic"}, "notes_on_the_results": {"notes": ["Within 1.5 eV of the Fermi level the density of states, per eV and atom and averaged over about 0.1 eV, is highest (0.63) at the lower end of that range. Within 1.5 eV of the Fermi level it is lowest (0.029) at +0.10 eV."]}, "run_times": {"this_property": ["Our DFT code, r²SCAN single point with density of states, 2 runs (24 atoms, 6×6×6 k-mesh, 1,440-point k-mesh for the density of states, spin-polarised): 64 to 66 s each on 16 vCPUs (AMD EPYC).", "Of these, the runs added for the analysis of the shells (methods run: r²SCAN) used 18 vCPU-minutes.", "Of these, the runs added for the analysis of the Fermi level (methods run: r²SCAN) used 17 vCPU-minutes.", "A calculation may also rest on runs that weren't added for it."]}}